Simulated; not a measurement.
{"film": "amorphous In–Sn oxide (In:Sn = 5:1)", "atoms_in_a_cell": {"In": 50, "Sn": 10, "O": 95}, "method": "Plane-wave PAW calculations in our DFT code, on periodic amorphous cells of 52 to 72 metal atoms, which a learned potential quenched and r²SCAN relaxed. The other methods are single points there, and the nuclei are at rest. DD-PBE0 has 1/ε∞ of exact exchange, and HISS is a double range-separated hybrid. DD-RSH-CAM has Thomas and Fermi's range here, counting any filled outer d shells, which isn't fitted to ε(q) as the published method's is. In the gaps that share is 0.242 and that range 1.28 Å⁻¹, while for ε∞ DD-PBE0's share is 1.11 over r²SCAN's ε∞ of the cell. The structures are from the one k-point (¼, ¼, ¼), and the levels and masses from a 2×2×2 mesh that includes Γ. Permittivities are by perturbation theory, with the field on a shifted 2×2×2 mesh in r²SCAN, and at that one k-point in DD-PBE0, which lowered a hybrid's ε∞ by 1% in a cell of InGaZnO₄. The middle of the smooth cutoff is at 540 eV, or 510 in the hybrids and 570 in TASK, and the ageing's trials were at 330.", "film's_making": "The film is modelled by 6 cubic and periodic cells of 155 atoms, with no surface and no hydrogen of their own. They're fully oxidised (In at +3, Sn at +4), so no cation dopes them, and they have no carriers. A learned potential cooled each from a melt, at 30 K/ps from 1,900 to 700 K, at no pressure. Its cations began mixed at random, and cells so small can't show whether they would separate. 3 more of this film's cells were dropped for beginning to crystallise. r²SCAN relaxed the cells to zero pressure, though a cube keeps a shear stress, mostly of 1 to 2 GPa, and aged them: it put a vacancy (neutral, and +2) or a proton at each O, or a hydride beside each metal atom, relaxed, undid that and relaxed again, and kept forms that were over 0.04 eV lower with no O–O or metal–metal bond. A wider search can still find lower ones. A sputtered or ALD film isn't made so, and its structure may differ.", "definitions": "The gap is from the highest filled level to the lowest empty one. The former is a localised tail state, so it isn't a Tauc gap. An edge's zero is the electrostatic potential within 0.5 Å of the O nuclei, less the free atom's, as a mean. It depends on the PAW datasets, so only changes between films in one method mean anything. Those aren't band offsets, since the zero moves with O's neighbours, as a core level does. The mass is the mean of three at the conduction band's minimum, with no carriers. The ions' part is harmonic and at fixed strain, and one soft mode can raise it greatly, so a film's is its cells' median. A metal atom is bonded to each O within 2.65 Å for In and 2.6 Å for Sn. The number of atoms that a state is spread over is the inverse of the sum of their shares' squares. Bragg strength is the mean of the three largest |⟨exp(ik·r)⟩|², and crystal-like atoms are counted by Steinhardt's q₆, each for the more ordered of the cations and the anions. A cell that passed 0.35 or 25% was dropped.", "known_errors": "The following tests are of the same methods in amorphous In–Ga–Zn oxides, and not in this film. In one cell of InGaZnO₄, Γ alone gave gaps within 0.05 eV (1.1%) of this mesh's in r²SCAN, TASK, HSE06, PBE0, DD-RSH-CAM and G₀W₀, and finer meshes raised r²SCAN's ε∞ by 0.4%. G₀W₀'s gap there, at Γ, was 21% wider from HSE06 than from r²SCAN. Before any ageing, eight cells of InGaZnO₄ that were three times as large had mean gaps at Γ 11 ± 4% narrower in r²SCAN and 7 ± 2% in HSE06 than eight of 168 atoms (with standard errors). So the gap isn't converged in size, probably since a larger cell holds a deeper tail state. In r²SCAN those cells were 1.3 ± 0.8% denser, and their mean bonds 0.1 to 0.2% longer. For ten cells drawn at random across the films, r²SCAN in VASP (at 600 eV, with its own PAW datasets) gave gaps at Γ 1.2 to 2.7% narrower than our DFT code's, and pressures of 0.8 to 1.1 GPa, which our DFT code's stiffnesses turn into 0.8 to 1.2% more volume. With harder datasets, at 750 eV and Γ alone, one of them had −0.6 GPa.", "lab_check": "Measured amorphous oxides with Sn, Si or Mg were compared with the nearest of our films, or with a mean of two. Films with W, Al, Hf or any other added cation weren't checked, nor were any masses, edges or permittivities. Four densities, of In–Si and In–Sn oxides, were 7.2% off in r²SCAN (root mean square), and their changes by 60% of the measured ones, which misses our bars of 5 and 50%. In–Si's three were 5 to 9% too high and In–Sn's 4% too low, but they were measured in different ways. With no bar set, ours were 16 and 21% denser than an ALD Sn–Zn oxide and SnO₂ from solution. The peaks of nine In–O, Sn–O and Zn–O bond lengths were 0.8% off (root mean square), within our bar of 2%. Against six measured gaps of oxides with Sn or Mg, HSE06's were 17 to 45% too narrow (31% on average), which misses our bar of 15%, r²SCAN's 63% and TASK's 36%, while DD-RSH-CAM's were on average 18% too wide. HISS's and DD-PBE0's were 12 and 15% off, either way (root mean squares). No method gave the changes from film to film better than guessing none, though the papers' ways of reading a gap differ by about as much as their films do. A measured gap is an extrapolated onset, which leaves out the tail states that set these.", "cell": 1, "structure_in_r²SCAN": {"cube's_side_Å": 12.6309, "positions_Å": ["In 9.106 0.348 3.457", "In 8.567 11.750 7.353", "In 10.428 4.468 10.839", "In 6.609 3.727 3.457", "In 11.595 7.685 2.654", "In 6.039 5.468 6.441", "In 4.957 11.648 7.666", "In 6.481 11.110 0.948", "In 2.397 7.083 2.130", "In 2.707 11.977 5.031", "In 5.950 7.360 2.906", "In 1.719 10.158 8.077", "In 10.572 7.738 11.763", "In 11.457 1.828 1.585", "In 5.132 1.754 0.258", "In 6.942 0.234 10.284", "In 4.003 11.307 11.205", "In 3.880 2.100 9.609", "In 6.705 4.861 12.585", "In 3.429 10.379 2.304", "In 10.800 2.409 7.623", "In 9.972 3.535 4.266", "In 0.876 3.881 8.982", "In 7.400 8.548 7.152", "In 2.724 6.788 7.650", "In 7.313 6.651 10.064", "In 2.010 8.653 11.426", "In 4.067 5.250 10.543", "In 1.556 2.582 11.876", "In 3.767 2.213 6.326", "In 4.284 8.983 5.434", "In 0.429 4.453 2.601", "In 5.965 12.295 4.377", "In 4.752 8.756 9.173", "In 9.377 5.105 1.561", "In 8.417 1.765 0.035", "In 4.674 7.795 0.019", "In 0.790 5.727 12.149", "In 8.236 8.263 1.090", "In 10.049 11.410 0.045", "In 3.695 4.231 1.484", "In 9.735 5.638 7.826", "In 0.739 12.055 12.371", "In 10.941 10.800 9.438", "In 8.964 6.667 4.537", "In 1.202 8.512 4.926", "In 2.581 1.025 2.457", "In 8.741 9.931 4.180", "In 1.203 0.751 8.559", "In 12.232 11.741 6.424", "Sn 12.531 7.293 9.191", "Sn 7.533 2.061 5.977", "Sn 10.889 8.779 6.787", "Sn 10.623 1.102 10.391", "Sn 0.213 1.761 4.644", "Sn 3.434 5.554 4.828", "Sn 12.362 11.123 2.870", "Sn 12.394 5.469 5.899", "Sn 7.351 3.548 9.303", "Sn 8.075 9.771 10.740", "O 0.357 12.238 4.433", "O 4.319 6.354 1.530", "O 12.378 3.814 4.627", "O 12.085 7.068 7.152", "O 11.982 4.249 7.517", "O 8.092 0.141 5.556", "O 7.402 11.488 3.073", "O 2.135 2.542 7.927", "O 4.867 0.665 10.933", "O 0.775 2.147 2.712", "O 7.287 2.120 7.957", "O 11.063 3.785 2.091", "O 4.644 11.285 5.673", "O 0.480 6.441 1.571", "O 3.094 1.837 0.653", "O 9.728 0.621 1.342", "O 0.108 11.552 8.589", "O 1.900 11.958 6.931", "O 2.807 8.772 0.990", "O 5.017 9.150 3.509", "O 1.936 10.740 11.442", "O 5.697 6.385 11.408", "O 7.424 5.452 8.245", "O 9.559 3.754 8.954", "O 5.608 1.464 5.352", "O 4.022 12.352 3.278", "O 10.341 8.416 1.117", "O 2.868 7.401 4.095", "O 0.215 9.242 3.093", "O 8.885 10.515 9.089", "O 5.393 9.287 7.261", "O 2.329 1.500 4.826", "O 6.789 12.042 8.411", "O 6.447 10.928 11.118", "O 0.090 6.770 4.373", "O 2.483 4.800 3.182", "O 1.568 11.812 1.926", "O 4.231 4.162 6.051", "O 7.965 8.217 3.220", "O 2.652 3.698 10.422", "O 2.078 0.960 10.490", "O 1.813 5.558 6.159", "O 8.372 7.870 11.484", "O 4.393 6.805 6.197", "O 10.252 5.389 5.774", "O 8.966 0.083 11.251", "O 9.307 7.722 7.559", "O 7.442 6.279 1.328", "O 10.760 6.315 9.687", "O 2.709 6.600 11.770", "O 10.189 8.482 4.900", "O 7.236 7.035 5.701", "O 10.352 6.201 3.023", "O 10.204 9.775 11.203", "O 1.339 5.907 9.013", "O 12.301 1.244 6.516", "O 6.155 8.819 1.058", "O 10.955 1.548 3.747", "O 10.470 5.739 12.483", "O 2.525 10.085 4.240", "O 2.538 8.707 6.704", "O 7.837 10.186 6.011", "O 8.007 4.844 10.861", "O 11.573 8.977 8.747", "O 4.868 3.873 12.334", "O 9.979 0.571 8.552", "O 4.140 9.086 11.126", "O 4.433 11.329 0.675", "O 11.570 12.114 11.062", "O 8.302 10.318 0.320", "O 7.976 3.559 0.986", "O 1.653 8.486 9.296", "O 4.207 0.945 7.910", "O 5.364 5.565 3.900", "O 8.431 4.778 3.513", "O 3.696 10.709 9.059", "O 10.229 2.538 11.712", "O 6.758 0.586 0.624", "O 10.351 11.214 3.522", "O 12.153 2.010 9.320", "O 6.908 8.549 9.348", "O 4.287 6.720 9.014", "O 1.639 4.167 0.712", "O 0.109 1.356 0.062", "O 0.046 9.677 6.216", "O 9.521 2.609 6.068", "O 5.283 3.779 9.429", "O 10.442 10.827 6.945", "O 7.008 3.919 5.567", "O 5.108 2.899 2.272", "O 8.050 2.116 3.800", "O 12.611 4.204 10.971", "O 7.280 2.210 10.850", "O 11.845 11.218 0.980", "O 0.040 7.590 11.307"], "greatest_shear_stress_from_being_held_cubic_GPa": 1.7}, "network_in_r²SCAN": {"percent_of_atoms_by_their_number_of_bonds": {"In": {"5": 36, "6": 60, "7": 4}, "Sn": {"5": 20, "6": 80}, "O": {"2": 1, "3": 38, "4": 61}}, "bonds'_quartiles_Å": {"In–O": [2.111, 2.168, 2.243], "Sn–O": [2.032, 2.079, 2.122]}, "percent_of_linked_polyhedra_that_share": {"a corner": 70, "an edge": 28, "a face": 2}, "radius_of_a_cell's_widest_void_to_the_nuclei_Å": 2.4, "Bragg_strength": 0.27, "percent_of_crystal-like_atoms": 2, "mean_Bader_charges_e": {"In": 1.94, "Sn": 2.53, "O": -1.29}}, "edge_states_in_HSE06": {"highest_filled": {"atoms_that_it_is_spread_over": 9, "percent_on": {"In": 6, "Sn": 1, "O": 93}}, "lowest_empty": {"atoms_that_it_is_spread_over": 142, "percent_on": {"In": 40, "Sn": 7, "O": 53}}}, "warnings_on_these_values": ["permittivities: soft_polar_mode", "DD-PBE0's ε∞: coarse_field_mesh"], "values": {"gap, in eV": {"r²SCAN": 0.79, "TASK": 1.62, "HSE06": 1.71, "HISS": 2.64, "DD-PBE0": 2.32, "DD-RSH-CAM": 3.01}, "valence edge against a reference at the O atoms, in eV": {"r²SCAN": -10.16, "TASK": -10.66, "HSE06": -10.85, "HISS": -11.86, "DD-PBE0": -11.2, "DD-RSH-CAM": -11.91}, "conduction edge against a reference at the O atoms, in eV": {"r²SCAN": -9.37, "TASK": -9.04, "HSE06": -9.14, "HISS": -9.23, "DD-PBE0": -8.88, "DD-RSH-CAM": -8.9}, "electron's effective mass, in m₀": {"r²SCAN": 0.185, "TASK": 0.232, "HSE06": 0.207}, "optical permittivity ε∞": {"r²SCAN": 4.58, "DD-PBE0": 4.14}, "ions' part of the static permittivity": {"r²SCAN": 13.2}, "density, in g/cm³": {"r²SCAN": 6.96}, "mean In–O bond, in Å": {"r²SCAN": 2.197}, "mean Sn–O bond, in Å": {"r²SCAN": 2.08}, "mean number of bonds of In": {"r²SCAN": 5.68}, "mean number of bonds of Sn": {"r²SCAN": 5.8}, "mean number of bonds of O": {"r²SCAN": 3.6}}, "ageing_in_r²SCAN": {"trials": 933, "distinct_lower_forms_found,_summed_over_their_rounds": 6, "lower_forms_taken": 2, "each_cell's_fall_in_energy_eV": [0.94], "like_trials_afterwards_at_random_sites": 24, "falls_of_over_0.04_eV_in_those": []}, "note_on_the_runs": "A run of the ageing, or of its test, holds up to about 50 relaxations, of which only the longest gives the steps and atoms below. A figure in a warning there is one run's.", "run_times": ["anneals by molecular dynamics, and relaxations with a learned potential, and not DFT, 3 runs (155 atoms): 106 to 996 s each on one shared H100.", "r²SCAN relaxation of the atoms and the volume, in our DFT code, 3 runs (155 atoms): 59 to 170 s each on 16 vCPUs (AMD EPYC, Intel Xeon).", "rough r²SCAN relaxations that age the cell, in our DFT code, 312 runs (154 to 156 atoms): 183 to 2,794 s each on 8 vCPUs (AMD EPYC, Intel Xeon).", "r²SCAN relaxations of the ageing's lower forms, in our DFT code, 2 runs (155 atoms): 144 to 148 s each on 16 vCPUs (Intel Xeon).", "permittivities by perturbation theory, in r²SCAN and then DD-PBE0, in our DFT code (155 atoms): 74 s on one H100.", "single points in r²SCAN, TASK, HSE06, HISS, DD-PBE0, DD-RSH-CAM, with the search for lower states, in our DFT code (155 atoms): 154 s on one H100.", "effective masses by perturbation theory, in r²SCAN, TASK and HSE06, in our DFT code (155 atoms): 25 s on one H100.", "r²SCAN relaxations that test the cell's ageing, in our DFT code (154 atoms): 1,885 s on 16 vCPUs (AMD EPYC)."]}